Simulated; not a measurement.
{"formula": "Li2BaHfCl8", "space_group": "C2/m", "property": "effective masses", "method": {"name": "r²SCAN+rVV10 without spin–orbit coupling or phonons, as the bare bands' conductivity masses, averaged over each edge's carriers at 300 K", "program": "The DFT code and BoltzTraP2 26.3.1", "known_error": "In our tests against HSE06 with spin–orbit coupling, r²SCAN's mean masses were 8% off for the electrons of 12 semiconductors and 13% off for the holes of nine, which were mostly too light."}, "notes": ["A carrier's mass is the harmonic mean over directions.", "The distance to the next band is the least at one k-point, among the states within 0.1 eV of the edge.", "Values are capped at 50 mₑ. A heavier mass is only rough, and the interpolation's noise can make it far too light.", "The remaining notes are on the crystal's structure and ground state.", "The gap of a halide in r²SCAN+rVV10 is typically 25 to 35% too narrow, by our tests."], "caution": "The crystal's structure or ground state is in some doubt; see the notes after the results.", "values": {"electron_mass_mₑ": 2.9, "electron_masses_by_direction_mₑ": {"along c": 1.9, "along b": 2.4, "normal to the bc plane": 14}, "electron_density_of_states_mass_mₑ": 3.1, "effective_density_of_conduction_states_at_300_K_per_cm3": 1.3e+20, "conduction_bottom_at": "Γ", "distance_to_the_next_conduction_band_eV": 0.17, "hole_mass_mₑ": 1.3, "hole_masses_by_direction_mₑ": {"along a": 0.43, "along b": 32, "normal to the ab plane": "over 50"}, "hole_density_of_states_mass_mₑ": 5.1, "effective_density_of_valence_states_at_300_K_per_cm3": 2.9e+20, "valence_top_at": "Γ", "distance_to_the_next_valence_band_eV": 0.06}, "structure": {"cell": {"a": 9.252, "b": 7.973, "c": 8.677, "beta": 99.95}, "sites": [["Li", "4i", 0.452, 0, 0.7883], ["Ba", "2a", 0, 0, 0], ["Hf", "2c", 0, 0, 0.5], ["Cl", "4i", 0.2633, 0, 0.5175], ["Cl", "4i", 0.3234, 0, -0.0017], ["Cl", "8j", 0.0235, 0.2163, 0.7065]], "relaxed_in": "r²SCAN+rVV10", "starting_structure": "a calculated one from the Alexandria database"}, "ground_state": {"method": "r²SCAN+rVV10", "program": "dft", "energy_above_hull_meV_per_atom": 93, "magnetic_order": "none"}, "notes_on_the_results": {"notes": ["Holes, whose edge lies at Γ: 0.43 mₑ along a, 31.7 along b and 67 normal to the ab plane, with a harmonic mean of 1.26. Their density-of-states mass, with all bands and valleys, is 5.07 mₑ. At the edge's own wavevector, the next band lies 0.15 eV lower. Among the states within 0.1 eV of the edge, that vertical distance falls to about 0.06 eV.", "The remaining notes are on the crystal's structure and ground state.", "The crystal's relaxation moved far from the starting structure."]}, "run_times": {"this_property": ["r²SCAN+rVV10 single point with band energies, 5 runs (12 atoms, 30 k-points): from 7 s (bands at 57 k-points) to 20 s (bands at 320 k-points) on 16 vCPUs (Intel Xeon), summing to 77 s.", "BoltzTraP2, band interpolation and Boltzmann transport (12 atoms, 7 bands, 575 irreducible k-points): 10 s on 4 vCPUs (AMD EPYC).", "Together these used 21 vCPU-minutes."]}}